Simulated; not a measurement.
{"formula": "HfZrTiNi2Pd2As4", "space_group": "Pm", "property": "orbital make-up of the electronic states", "method": {"name": "r²SCAN, with Löwdin's projections of the states", "program": "our DFT code", "known_error": "In our tests on 61 crystals, our DFT code and VASP agreed within 0.05 eV on a centre and 1 point on a share nine times in ten, but another choice of orbitals often changes a share by 10 to 60% of itself, and typically moves a centre by 0.1 eV, or by 0.3 for an early metal's d and 0.7 for a metal's p."}, "notes": ["Our DFT code projects the states on free atoms' orbitals, made orthogonal by Löwdin's method, and our own script averages over energy, so counts and shares are approximate.", "A shell's centre is the mean energy of the middle 80% of its filled states, over all its element's atoms, and its marks are the means around their 10% and 90% points. Its count includes its share of the bonds, so a formally empty shell has one too.", "Energies are from the Fermi level, and states are counted down to −12 eV, or −17 for Hf 5d, Zr 4d, Ti 3d, As 4s and As 4p. A shell may have gaps between its marks, so its centre is a mean and needn't be a level. Weight in a distant band can pull a mark far out, and the centre too.", "Densities of states are of both spins, and are converged to about 5%, except beside narrow peaks and in dips. Those at the Fermi level are averaged over about 0.1 eV, so beside a steep edge they take in its tail.", "The rest of the states lies in shells that aren't named, such as most elements' outer s, or in no orbital, as between the atoms. Most metals' empty p shells aren't projected on, so their neighbours' counts and shares take in part of that weight.", "These states are calculated without spin–orbit coupling, which would split Hf 5d."], "values": {"filled_shells": {"Hf 5d": {"electrons_per_atom": 3.0, "centre_eV": -3.3, "lower_mark_eV": null, "upper_mark_eV": -0.9}, "Zr 4d": {"electrons_per_atom": 3.1, "centre_eV": -3.08, "lower_mark_eV": -7.8, "upper_mark_eV": -0.7}, "Ti 3d": {"electrons_per_atom": 2.9, "centre_eV": -2.26, "lower_mark_eV": -6.2, "upper_mark_eV": -0.6}, "Ni 3d": {"electrons_per_atom": 8.9, "centre_eV": -2.38, "lower_mark_eV": -4.2, "upper_mark_eV": -1.0}, "Pd 4d": {"electrons_per_atom": 9.2, "centre_eV": -3.78, "lower_mark_eV": -5.6, "upper_mark_eV": -1.8}, "As 4s": {"electrons_per_atom": 1.6, "centre_eV": -12.18, "lower_mark_eV": -13.0, "upper_mark_eV": -7.8}, "As 4p": {"electrons_per_atom": 3.8, "centre_eV": -4.31, "lower_mark_eV": -6.5, "upper_mark_eV": -1.3}}, "states_at_the_fermi_level_per_eV_per_atom": 0.12, "mean_states_per_eV_per_atom_in_ranges_from_the_fermi_level": {"−1.5 to 0 eV": 0.56, "−0.3 to 0 eV": 0.16, "0 to 0.3 eV": 0.42, "0 to 1.5 eV": 0.6}, "shares_at_the_fermi_level_percent": {"Ti 3d": 24, "Ni 3d": 22, "As 4p": 19, "Zr 4d": 11, "Hf 5d": 11, "Pd 4d": 8, "As 4s": 1, "the rest": 4}, "states_at_the_fermi_level_per_eV_per_atom_of_its_element": {"Hf 5d": 0.14, "Zr 4d": 0.15, "Ti 3d": 0.32, "Ni 3d": 0.15, "Pd 4d": 0.055, "As 4s": 0.004, "As 4p": 0.063}}, "structure": {"cell": {"a": 6.445, "b": 3.823, "c": 7.367, "beta": 90.64}, "sites": [["Hf", "1a", 0, 0, 0], ["Zr", "1b", 0.0741, 0.5, 0.612], ["Ti", "1b", 0.564, 0.5, 0.486], ["Ni", "1a", 0.9203, 0, 0.3598], ["Ni", "1b", 0.1615, 0.5, 0.2495], ["Pd", "1a", 0.3844, 0, 0.7423], ["Pd", "1b", 0.6837, 0.5, 0.8789], ["As", "1a", 0.2993, 0, 0.3977], ["As", "1a", 0.7797, 0, 0.6605], ["As", "1b", 0.2896, 0.5, 0.9504], ["As", "1b", 0.7788, 0.5, 0.2063]], "relaxed_in": "r²SCAN", "starting_structure": "a calculated one from the Open Quantum Materials Database"}, "ground_state": {"method": "r²SCAN", "program": "our DFT code", "energy_above_hull_meV_per_atom": 7, "magnetic_order": "none"}, "notes_on_the_results": {"notes": ["Part of Hf 5d lies far down, among the s bands, which pull its lower mark down to −8.6 eV, so that isn't given as a value.", "Within 1.5 eV of the Fermi level the density of states, per eV and atom and averaged over about 0.1 eV, is highest (1.03) at −0.80 eV. Within 1.5 eV of the Fermi level it is lowest (0.12) at −0.05 eV."]}, "run_times": {"this_property": ["Our DFT code, r²SCAN single point with density of states (11 atoms, 270 k-points, 1,530-point k-mesh for the density of states): 89 s on 16 vCPUs (AMD EPYC)."]}}